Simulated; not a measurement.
{"formula": "Bi2CuFeO6", "space_group": "R3", "property": "spontaneous polarisation and its reversal", "method": {"name": "r²SCAN+U (U = 2.5 eV on Fe), by the Berry phase along a path from a relaxed non-polar structure, at 0 K", "program": "The DFT code, with our own scripts for that structure, the path, the branch and the barrier", "known_error": "In our tests on 22 ferroelectric phases, the polarisation at 0 K was typically 28% from the one measured at finite temperature and usually too high, by half or more in all five with barriers under 5 meV per atom. At worst it was 6.6 times the measured one in SrBi₂Ta₂O₉ and 3.5 times in Sn₂P₂S₆, or 1.9 and 2.3 times other published values, which we took up only after seeing those misses. No measurement tests the barrier or the field."}, "notes": ["The polarisation is the change from the reference, a non-polar structure halfway to the reversed crystal, on the one branch that the Berry phase follows over 10 points of a path from there to the crystal, which are interpolated and not relaxed. It is the charge that this route carries, and one that moves other atoms, or turns whole molecules, can give another size or the opposite sign.", "The reference was relaxed with its symmetry held, and is given with its own axes, origin and order of sites.", "The shifts of the crystal's sites run from the reference to the crystal, and are measured from the mean of the O atoms.", "The ideal field comes from the path's steepest slope of the energy against the polarisation, with the whole crystal turning over at once. Real crystals switch at far lower fields, by moving the walls between domains, if they don't break down first.", "The search went on to far references, which take a large shear, or a shift of over 1.2 Å for some atom or 0.56 Å as a root mean square.", "Of two far references that were found, DFT was given only the one that a learned potential, PET-OMat, chose after relaxing each itself. No value here is the potential's.", "References were sought only in the crystal's primitive cell. An antipolar order that needs a larger cell wasn't tried, and could lie far lower, even below the crystal.", "Where a cation has a lone pair, as Pb, Bi and Sn can, r²SCAN can greatly overstate the polar distortion, as it did in PbTiO₃ and Sn₂P₂S₆.", "Spin–orbit coupling, which the path leaves out, may narrow the gap along it, and if it closes the gap the polarisation doesn't hold.", "The remaining notes are on the crystal's structure and ground state.", "r²SCAN binds monovalent Cu in oxides too weakly against divalent Cu and the metal, by about 0.1 eV for each Cu atom in our test against measurement. So it makes Cu₂O unstable against CuO and Cu, though the real one is stable.", "r²SCAN+U can choose the wrong magnetic order, or give one to a crystal that really has none."], "caution": "Some of these results are doubtful; see the notes after them.", "structure": {"cell": {"a": 5.531, "c": 13.688}, "sites": [["Bi", "3a", 0, 0, 0], ["Bi", "3a", 0, 0, 0.4978], ["Cu", "3a", 0, 0, 0.7181], ["Fe", "3a", 0, 0, 0.222], ["O", "9b", 0.1104, 0.3519, 0.7897], ["O", "9b", 0.1132, 0.7639, 0.29]], "relaxed_in": "r²SCAN+U (U = 2.5 eV on Fe)", "starting_structure": "a calculated one, made by putting other elements into a structure from the Materials Project or the Crystallography Open Database and relaxing it with the learned potential PET-OMat"}, "values": {"spontaneous_polarisation_μC_per_cm2": 88.6, "switching_barrier_upper_bound_meV_per_atom": 52.0, "polar_well_depth_upper_bound_meV_per_atom": 25.5, "ideal_switching_field_upper_bound_MV_per_cm": 23.0, "its_components_along_the_axes_μC_per_cm2": {"c": 88.6}, "quanta_between_branches_μC_per_cm2": {"c": 181}, "shifts_along_the_polarisation_Å": {"Bi1": 0.28, "Bi2": 0.88, "Cu": 0.16, "Fe": 0.21, "O1": 0.12, "O2": -0.12}, "reference_band_gap_eV": 0.31, "reference_energy_above_the_crystal_meV_per_atom": 25.5, "reference_structure": {"space_group": "R-3", "cell": {"a": 5.562, "c": 13.43}, "sites": [["Bi", "6c", 0, 0, 0.2728], ["Cu", "3a", 0, 0, 0], ["Fe", "3b", 0, 0, 0.5], ["O", "18f", 0.0209, 0.4403, 0.2589]]}}, "ground_state": {"method": "r²SCAN+U", "program": "dft", "energy_above_hull_meV_per_atom": 40, "magnetic_order": "ferrimagnetic"}, "notes_on_the_results": {"notes": ["Those differ slightly, which adds to the error of any difference between the runs, and can by itself fail a check.", "The path has a hump, 48% of the way from the crystal to the reference. It may be far smaller or absent on a better path, and another route could be easier. Without the hump, the barrier would be the reference's own height.", "The path has a gap at every point that was calculated.", "Another reference, in space group R-3m, lies 82.3 meV per atom above the crystal. Its unrelaxed path's barrier is 120 meV per atom. It gives the same polarisation.", "A far one, in space group R32, lies 214 meV per atom above the crystal. It gives no polarisation, since it came out with no gap, or one under 0.15 eV, which in a magnet may be a failing of the calculation.", "The remaining notes are on the crystal's structure and ground state.", "The crystal has moments on Cu, which has no U, and in our tests on such compounds the gap in r²SCAN+U was typically a third of HSE06's."]}, "run_times": {"this_property": ["r²SCAN+U relaxation, 2 runs (10 atoms, spin-polarised): 13 s (162 k-points, 8 steps) and 21 s (196 k-points, 9 steps) on 16 vCPUs (AMD EPYC).", "r²SCAN+U single point, 2 runs (10 atoms, 7×7×7 k-mesh, spin-polarised): 20 to 21 s each on 4 vCPUs (AMD EPYC).", "r²SCAN+U single point with band energies, 3 runs (10 atoms, 7×7×7 k-mesh, spin-polarised): from 9 s (bands at 14 k-points) to 16 s (bands at 175 k-points) on 16 vCPUs (AMD EPYC), summing to 38 s.", "r²SCAN+U single point with band energies (10 atoms, 7×7×7 k-mesh, bands at 12 k-points, spin-polarised): 21 s on 4 vCPUs (AMD EPYC).", "r²SCAN+U single point with Berry-phase polarisation, 21 runs (10 atoms, 6×6×6 k-mesh, spin-polarised): 15 to 27 s each on 4 vCPUs (AMD EPYC), summing to 7.8 min.", "The learned potential PET-OMat, screening of polarisation-switching paths (10 atoms, 2 paths): 12 s on 4 vCPUs (AMD EPYC).", "r²SCAN+U relaxation, 2 runs (10 atoms, spin-polarised): 39 s (320 k-points, 3 steps) and 1.7 min (196 k-points, 12 steps) on 16 vCPUs (AMD EPYC).", "r²SCAN+U single point (10 atoms, 9×9×9 k-mesh, spin-polarised): 29 s on 16 vCPUs (AMD EPYC).", "Together these used 1.7 vCPU-hours."]}}